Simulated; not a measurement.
{"formula": "SrMg2N2", "space_group": "P-3m1", "property": "point defect", "of": {"defect": "Gd on Sr's site"}, "method": {"name": "HSE06 supercell at one k-point, with the atoms held where r²SCAN left them after a search in PBEsol, and corrected for its size, with the 4f electrons of Gd held in the core, as many as Gd³⁺ has", "program": "VASP 6.6.1, with our DFT code for the band gap and the permittivities, and pydefect 0.10.1 for the correction", "known_error": "This sort of defect wasn't checked systematically, but donors' levels deeper than 0.1 eV were 0.3 eV from measured ones on average, and anion vacancies' 0.5 eV; any level at which the 4f shell of Gd gains or loses an electron is missing, and so is any charge that needs one."}, "notes": ["Charges from +1 to −3 were calculated, in a supercell of 60 atoms whose images lie 9.6 Å apart. There, at one mean-value k-point, away from Γ, VASP relaxed 18 defect structures with PBEsol, and then, with r²SCAN, the best at each charge that the defect held. A relaxation stops, often at its first step in the second functional, once it is predicted to gain under 4 meV more in the first or 8 meV in the second, and that gain is counted. One that runs out of steps may have up to 50 meV left. The size correction (after Kumagai and Oba) uses a static permittivity of 14.4 to 19.1 by axis.", "The 4f electrons of Gd are held in the core, so any band edge, level or trapping that they would bring is left out.", "Only the nearest neighbours are listed, so longer bonds may be left out.", "The remaining notes are on the crystal's structure and ground state.", "The gap in r²SCAN is typically 20 to 30% too narrow, by our tests."], "caution": "Some of these results are doubtful; see the notes after them.", "structure": {"cell": {"a": 3.612, "c": 6.346}, "sites": [["Sr", "1a", 0, 0, 0], ["Mg", "2d", "1/3", "2/3", 0.3694], ["N", "2d", "1/3", "2/3", 0.7195]], "relaxed_in": "r²SCAN", "starting_structure": "a calculated one from the Materials Project"}, "values": {"host_band_gap_eV": 2.91, "stable_charges": [1, 0], "further_charges_may_be_stable": true, "transition_levels": [{"charges": "+1/0", "above_valence_band_eV": 2.9, "below_conduction_band_eV": 0.01, "kind": "shallow donor"}]}, "ground_state": {"method": "r²SCAN", "program": "our DFT code", "energy_above_hull_meV_per_atom": 0, "magnetic_order": "none"}, "notes_on_the_results": {"notes": ["VASP then ran HSE06 on three of the defect's structures and on the perfect cell, with the atoms held. Those are the states that were stable in r²SCAN or might become so, and the hybrid hasn't tested any other charge. The valence-band top is the perfect cell's highest level, moved by r²SCAN's step from its k-point to the true top, and the gap of 2.9 eV is HSE06's by our DFT code.", "As the Fermi level rises through the gap, the defect's charge goes from +1 to 0. (+1/0) is shallow: no deeper state of its electron was found, and a hydrogen-like model with a calculated band mass of 0.24 free-electron masses binds it by roughly 0.013 eV. No negative state was found to be stable in the gap (but no starting structure put a second electron into the first one's distortion).", "Counting from the valence-band top, the study from r²SCAN's energies, in the same gap, has (+1/0) at 2.77 eV. That study's energy at a charge of 0 isn't plain r²SCAN's, whose self-interaction tends to spread a carrier. The trapped electron's energy is taken from its orbital, as calculated in the same structure without that carrier. Not all of that study's levels are settled.", "At a charge of +1, it has 6 N at 2.61 Å and 6 Mg at 3.14 Å, where Sr had 6 N at 2.74 Å and 6 Mg at 3.14 Å.", "A shallow level's depth isn't the hybrid's own, since the model takes its mass and permittivity from the study in r²SCAN. HSE06 often makes so wide a gap too narrow, by a few tenths of an eV or, in the widest, by over 2 eV, so levels may lie further from one edge or both than is given, and one just inside the true gap may be missed."]}, "run_times": {"this_property": ["Our DFT code, r²SCAN single point (5 atoms, 196 k-points): 7 s on 4 vCPUs (Intel Xeon).", "Our DFT code, HSE06 single point with band energies (5 atoms, 196 k-points, bands at 3 k-points): 18 s on 16 vCPUs (AMD EPYC).", "Our DFT code, r²SCAN single point with band energies (5 atoms, 288 k-points, bands at 4 k-points): 7 s on 4 vCPUs (Intel Xeon).", "Our DFT code, r²SCAN DFPT Γ-point phonons, permittivity and Born charges with their ground state (5 atoms, 243 k-points, further k-points of its own for the field's response): 26 s on 4 vCPUs (AMD EPYC).", "pydefect, finite-size charge corrections, 27 runs: 2 to 4 s each on 4 vCPUs (AMD EPYC), summing to 73 s.", "Its runs, timed or not, include those on the perfect crystal, and the semilocal search for the defect's structures."]}}